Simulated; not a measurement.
{"formula": "Rb3NpO4(OH)2·3H2O", "space_group": "C2/c", "property": "electric field gradients and quadrupole couplings", "method": {"name": "r²SCAN", "program": "dft", "known_error": "In our tests on 74 crystals, 83 quadrupole couplings of various elements lay typically 10% from the measured ones, and within 25% four times in five, though small ones can be far off."}, "notes": ["The gradients are for atoms at rest. Vzz is the tensor's principal value of largest size. A coupling is the size of eQVzz/h, for the isotope's tabulated quadrupole moment Q (Stone, IAEA, INDC(NDS)-0833, 2021). A site's number counts its element's sites in the structure's order. The gradients are calculated with harder PAW data than usual, which can change the gradients at elements other than Np by about a tenth.", "Spin–orbit coupling is left out, which can move the gradients at and beside Np. In our tests it moved some heavy elements' by next to nothing, and Bi's in Bi₂Se₃ by over half.", "Our tests had no ²H. Where water or a CH₃, NH₃ or NH₄ group turns, a measured coupling is an average, and can be far smaller.", "The remaining notes are on the crystal's structure and ground state.", "Where empty 5f levels set the gap, that in r²SCAN can be far narrower than a hybrid functional's, and we haven't tested it against measurement.", "With spin–orbit coupling a gap in r²SCAN is usually too narrow, so it needn't be nearer the real one than the gap without."], "caution": "Some of these results are doubtful; see the notes after them.", "structure": {"cell": {"a": 12.204, "b": 11.001, "c": 7.824, "beta": 92.11}, "sites": [["Rb", "4e", 0, 0.0612, 0.25], ["Rb", "8f", 0.2, 0.4081, 0.4575], ["Np", "4c", 0.25, 0.25, 0], ["O", "4e", 0, 0.5126, 0.25], ["O", "8f", 0.0744, 0.3458, 0.9959], ["O", "8f", 0.0766, 0.1764, 0.5715], ["O", "8f", 0.1872, 0.117, 0.876], ["O", "8f", 0.2211, 0.1745, 0.2079], ["H", "8f", 0.0179, 0.2388, 0.5568], ["H", "8f", 0.0299, 0.4313, 0.842], ["H", "8f", 0.0561, 0.3896, 0.0987], ["H", "8f", 0.1028, 0.1764, 0.6909]], "relaxed_in": "r²SCAN", "starting_structure": "a calculated one from the Materials Project"}, "values": {"sites": {"Rb1": {"Vzz_1e21_V_per_m2": -3.01, "asymmetry": 0.03, "isotope": "87Rb", "quadrupole_coupling_size_MHz": 9.73, "highest_NQR_line_MHz": 4.87}, "Rb2": {"Vzz_1e21_V_per_m2": 0.86, "asymmetry": 0.81, "isotope": "87Rb", "quadrupole_coupling_size_MHz": 2.77, "highest_NQR_line_MHz": 1.53}, "Np": {"Vzz_1e21_V_per_m2": -67.8, "asymmetry": 0.37, "Vzz_axis": "at 89° to its shortest bond (to O)"}, "O1": {"Vzz_1e21_V_per_m2": -10.8, "asymmetry": 0.79, "isotope": "17O", "quadrupole_coupling_size_MHz": 6.71, "highest_NQR_line_MHz": 1.84}, "O2": {"Vzz_1e21_V_per_m2": 10.9, "asymmetry": 0.23, "isotope": "17O", "quadrupole_coupling_size_MHz": 6.72, "highest_NQR_line_MHz": 1.99}, "O3": {"Vzz_1e21_V_per_m2": -12.7, "asymmetry": 0.91, "isotope": "17O", "quadrupole_coupling_size_MHz": 7.83, "highest_NQR_line_MHz": 2.1}, "O4": {"Vzz_1e21_V_per_m2": -3.7, "asymmetry": 0.87, "isotope": "17O", "quadrupole_coupling_size_MHz": 2.29, "highest_NQR_line_MHz": 0.618}, "O5": {"Vzz_1e21_V_per_m2": 3.38, "asymmetry": 0.94, "isotope": "17O", "quadrupole_coupling_size_MHz": 2.09, "highest_NQR_line_MHz": 0.56}, "H1": {"Vzz_1e21_V_per_m2": 2.67, "asymmetry": 0.14, "isotope": "2H", "quadrupole_coupling_size_MHz": 0.184, "highest_NQR_line_MHz": 0.145}, "H2": {"Vzz_1e21_V_per_m2": 2.33, "asymmetry": 0.17, "isotope": "2H", "quadrupole_coupling_size_MHz": 0.161, "highest_NQR_line_MHz": 0.128}, "H3": {"Vzz_1e21_V_per_m2": 3.87, "asymmetry": 0.02, "isotope": "2H", "quadrupole_coupling_size_MHz": 0.267, "highest_NQR_line_MHz": 0.202}, "H4": {"Vzz_1e21_V_per_m2": 3.55, "asymmetry": 0.1, "isotope": "2H", "quadrupole_coupling_size_MHz": 0.245, "highest_NQR_line_MHz": 0.19}}}, "ground_state": {"method": "r²SCAN", "program": "dft", "energy_above_hull_meV_per_atom": 0, "magnetic_order": "none"}, "notes_on_the_results": {"notes": ["Where the asymmetry is near 1, Vzz's sign and axis say little."]}, "run_times": {"this_property": ["r²SCAN single point with electric field gradients (42 atoms, 80 k-points, 800 eV cutoff): 81 s on 16 vCPUs (AMD EPYC)."]}}